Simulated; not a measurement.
{"material": "amorphous Si₅₅Al₄₅ oxynitride with 38% N", "nominal_atomic_percent": {"Al": 18.06, "N": 22.75, "O": 37.12, "Si": 22.07}, "how_its_cells_were_made": "The learned potential PET-MAD-S 1.6 cooled 6 melts of about 100 atoms (starting temperature 3800 to 4300 K) at 83 to 95 K/ps, with its pressure corrected to DFT's, to 45% of their starting temperature, and then to 300 K in a few ps. VASP, in r²SCAN+rVV10 without spin, then relaxed each glass's atoms and volume at 0 K. Springs kept the hot anions from pairing. So fast a quench leaves more disorder than a real glass has, and the composition may really crystallise or unmix.", "cell": "Number 1 of 6. One cell's values scatter about the glass's.", "atoms_in_the_cell": {"Al": 18, "N": 22, "O": 36, "Si": 21}, "structure": {"method": "A learned potential's quench, last relaxed in r²SCAN+rVV10 by our DFT code.", "cubic_cell_side_angstrom": 10.336, "positions_angstrom": {"Al": [[9.77, 8.78, 1.27], [7.37, 7.18, 10.02], [8.28, 4.03, 9.09], [7.52, 0.69, 6.2], [4.87, 5.76, 5.9], [1.04, 3.75, 9.66], [7.51, 7.82, 6.91], [0.21, 4.16, 6.25], [7.79, 4.51, 6.24], [5.16, 8.92, 6.29], [1.22, 1.34, 2.4], [2.02, 6.61, 4.47], [4.14, 7.01, 8.83], [9.22, 0.47, 3.56], [2.61, 8.84, 7.95], [5.87, 9.25, 9.25], [8.97, 3.18, 1.5], [9.55, 6.73, 5.42]], "N": [[6.0, 4.29, 5.87], [6.31, 4.4, 0.97], [7.7, 1.94, 0.85], [0.23, 9.99, 2.54], [8.36, 7.57, 1.18], [7.34, 5.57, 9.15], [9.91, 2.28, 2.87], [1.57, 4.58, 8.05], [2.39, 0.62, 3.65], [9.07, 0.61, 7.18], [9.17, 4.31, 4.99], [3.0, 7.25, 7.2], [6.1, 1.59, 6.77], [0.88, 5.93, 5.81], [6.24, 3.09, 9.23], [4.41, 5.21, 8.93], [8.96, 3.53, 7.5], [9.3, 10.08, 10.19], [2.02, 5.54, 3.0], [0.99, 9.69, 7.82], [0.88, 7.53, 1.21], [5.42, 7.67, 10.16]], "O": [[5.24, 0.46, 3.12], [2.73, 7.91, 9.53], [3.87, 6.33, 4.48], [2.15, 1.82, 1.03], [3.39, 4.87, 6.53], [9.59, 3.68, 10.24], [5.71, 7.22, 6.48], [7.33, 8.33, 8.61], [2.85, 3.13, 9.5], [7.61, 3.47, 2.96], [8.15, 6.24, 6.39], [7.16, 5.96, 3.08], [8.26, 1.59, 4.75], [6.89, 9.36, 6.11], [6.71, 0.53, 9.01], [9.33, 7.25, 3.78], [1.48, 4.88, 0.53], [4.54, 9.16, 7.99], [5.7, 8.31, 2.57], [0.67, 2.46, 6.3], [4.91, 4.39, 3.22], [4.3, 2.19, 4.83], [0.41, 1.79, 8.9], [4.27, 1.04, 9.32], [9.35, 8.28, 6.44], [9.67, 5.33, 2.06], [0.09, 10.15, 5.03], [4.22, 2.81, 7.47], [1.54, 9.92, 10.33], [3.42, 8.78, 1.47], [4.26, 6.29, 1.72], [4.76, 2.25, 1.1], [1.77, 8.28, 4.39], [4.13, 9.84, 5.31], [6.59, 9.93, 0.83], [7.79, 9.92, 3.13]], "Si": [[8.85, 3.01, 4.05], [7.78, 0.49, 0.03], [5.53, 1.75, 8.37], [2.1, 8.48, 0.57], [5.9, 4.8, 9.6], [3.48, 1.96, 0.13], [10.11, 9.71, 6.63], [2.06, 5.89, 7.03], [0.37, 0.11, 9.28], [6.23, 2.74, 0.61], [5.18, 2.81, 6.03], [4.73, 7.79, 1.39], [1.28, 9.69, 3.89], [3.72, 5.51, 3.02], [0.95, 5.84, 1.67], [9.9, 2.06, 7.42], [6.35, 9.79, 2.5], [3.33, 4.08, 8.14], [8.59, 6.57, 2.51], [3.99, 0.69, 4.21], [6.41, 4.62, 2.64]]}}, "density": {"method": "The volume that VASP's r²SCAN+rVV10 gave after the learned potential's quench.", "known_error": "It was 4% from the measured density (root mean square) in 45 oxide glasses and dense films.", "g_per_cm3": 2.95}, "thermal_conductivity": {"method": "Calculated by the harmonic theory of Allen and Feldman, in r²SCAN+rVV10 without spin, by our plane-wave PAW DFT code. That relaxed the cell's atoms again at its volume, to 0.003 eV/Å, and found its force constants by perturbation theory, at 500 eV and Γ. They were interpolated to 4×4×4 wavevectors, with the long-ranged forces of the Born charges. A mode's diffusivity sums its couplings to the others by the heat flux, and we gave that sum's delta function a Gaussian's standard deviation of 1.7 meV, which is four spacings of the lower half of the modes. The modes have Bose–Einstein statistics, and the structure is frozen at every temperature. Anharmonicity, the long free paths of sound waves, any electrons' heat and a film's interfaces are left out.", "known_error": "It usually reads low, and it failed its check on films. For about 55 bulk oxide glasses at room temperature, it gave a median 0.8 of the measured value, and 0.65 to 1.1 for eight in ten. About a quarter of those were measured as diffusivities, which we multiplied by our own heat capacities. For 19 oxide and nitride films the median was 0.8 too, but that range was 0.5 to 1.6, and it predicted the changes between one laboratory's films no better than assuming none. In–Zn and In–Ga–Zn oxides read 0.45 to 0.75, and no oxide of Hf or Zr could be checked. Other temperatures are nearly unchecked, and the cold values can be much lower still, as Si₃N₄'s was at 100 K.", "at_300_k_w_per_m_k": 1.29, "along_x_y_and_z_at_300_k_w_per_m_k": [1.43, 1.25, 1.18], "by_temperature_w_per_m_k": {"100 K": 0.506, "150 K": 0.79, "200 K": 1.01, "250 K": 1.17, "300 K": 1.29, "400 K": 1.45, "500 K": 1.54, "600 K": 1.6}}, "dielectric_response": {"method": "Perturbation theory in r²SCAN+rVV10 by our DFT code, on a shifted 2×2×2 mesh, with the ions' part from the harmonic modes at Γ. One soft mode can dominate that part in a cell.", "known_error": "These weren't themselves checked against measurements. In 356 oxide cells both constants were a median 2% above those of a method in VASP, whose static constant erred by about 25% against measured oxides. That one was 1.6 to 1.8 times too high for five of nine films with much La or Zr, and only 0.4 to 0.6 of the four highest measured constants, those of Nb₂O₅, SrTa₂O₆, LaLuO₃ and a bismuth borate.", "electronic_dielectric_constant": 3.16, "static_dielectric_constant": 8.39, "mean_born_charges_e": {"Al": 2.79, "N": -2.2, "O": -1.91, "Si": 3.18}}, "run_times": ["r²SCAN+rVV10 relaxation, perturbation theory with a field and Allen–Feldman sums in our DFT code (97 atoms): 345 s on 16 vCPUs (AMD EPYC)."]}